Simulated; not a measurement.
{"formula": "Sr2Fe2Si2C", "space_group": "C2/m", "property": "electric field gradients and quadrupole couplings", "method": {"name": "r²SCAN", "program": "dft", "known_error": "In our tests on 74 crystals, none a known magnet or with a U, 83 quadrupole couplings lay typically 10% from the measured ones, but small ones can be far off, and in four salts with nearly degenerate d orbitals Fe's Mössbauer splittings were mostly 1.6 to 3 times too large."}, "notes": ["The gradients are for atoms at rest. Vzz is the tensor's principal value of largest size. A coupling is the size of eQVzz/h, for the isotope's tabulated quadrupole moment Q (Stone, IAEA, INDC(NDS)-0833, 2021).", "The gradients are those of the magnetic state, whose order, uneven filling of the orbitals or slight distortion can give a site a gradient or an asymmetry that the structure's symmetry forbids. Where it makes a site's atoms differ, the largest is given. An NQR line leaves out the hyperfine field of that order, which would split it.", "The remaining notes are on the crystal's structure and ground state.", "r²SCAN puts the magnetic metals Cr, Fe and Co too low in energy beside many of their compounds, so one that has been made can seem unstable, most of all where that element is among its competing phases.", "r²SCAN can give a metal moments that are too large, or that the real one lacks, and can choose the wrong order."], "caution": "Some of these results are doubtful; see the notes after them.", "values": {"sites": {"Sr": {"Vzz_1e21_V_per_m2": 1.09, "asymmetry": 0.36, "Vzz_axis": "towards a neighbouring Si", "isotope": "87Sr", "quadrupole_coupling_size_MHz": 8.04, "highest_NQR_line_MHz": 1.33}, "Fe": {"Vzz_1e21_V_per_m2": -2.05, "asymmetry": 0.11}, "Si": {"Vzz_1e21_V_per_m2": 4.03, "asymmetry": 0.69}, "C": {"Vzz_1e21_V_per_m2": -3.34, "asymmetry": 0.01}}}, "structure": {"cell": {"a": 11.116, "b": 4.065, "c": 7.305, "beta": 127.08}, "sites": [["Sr", "4i", 0.4416, 0, 0.6931], ["Fe", "4i", 0.1855, 0, 0.0775], ["Si", "4i", 0.2001, 0, 0.7766], ["C", "2a", 0, 0, 0]], "relaxed_in": "r²SCAN", "starting_structure": "a calculated one, made by putting other elements into a structure from the Materials Project or the Crystallography Open Database and relaxing it with the learned potential PET-OMat"}, "ground_state": {"method": "r²SCAN", "program": "dft", "energy_above_hull_meV_per_atom": 106, "magnetic_order": "antiferromagnetic"}, "notes_on_the_results": {"notes": ["At Fe, Si and C, a coarser mesh of k-points may change the gradient by up to a quarter, or by 0.04 × 10²¹ V/m² where it is small."]}, "run_times": {"this_property": ["r²SCAN single point with electric field gradients, 2 runs (7 atoms, spin-polarised): 1.9 min (1,536 k-points) and 3.8 min (3,267 k-points) on 16 vCPUs (AMD EPYC)."]}}